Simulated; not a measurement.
{"property": "capture of carriers at a defect's level", "host": "wurtzite GaN", "formula": "GaN", "space_group": "P6_3mc", "defect": "Be on a site of Ga next to a vacancy of N", "symbol": "Be_Ga–v_N", "level": "(+2/+1)", "series": ["Capture at the levels of Be_Ga–v_N in wurtzite GaN", "Capture at the (+2/+1) level of Be_Ga in wurtzite GaN, alone and with a neighbouring defect", "Capture at the (+2/+1) level of v_N in wurtzite GaN, alone and with a neighbouring defect"], "method": "Every value is calculated by DFT, and not measured, in our plane-wave PAW DFT code. Each is under its method's name: the screened hybrid HSE06; DD-r²SCAN, which is r²SCAN with a share of 1/ε∞ = 0.184 of unscreened exact exchange; the middle-range hybrid HISS; or plain r²SCAN, whose gap is too narrow. The cell has 156 sites, on r²SCAN's lattice, with one mean-value k-point and smooth cutoffs centred on 480 eV (HSE06 and HISS) and 510 eV (DD-r²SCAN and r²SCAN). Each charge's start came from a search of many sites, shapes and spins in r²SCAN and HSE06, on an earlier build. HSE06 relaxed those starts. To find two states that a downhill path joins, one charge's structure is then given the other charge and relaxed. Each method relaxed both states at those spins, and followed each along the line through the minima, with closed shells kept unpolarised. Lower electronic states were searched for at both minima's structures, and not at the other points. The points take a looser SCF tolerance than the default, which moved a test's energy by under 0.2 meV. Where the carrier leaves its orbital on the defect, the difference of the two curves is extended as a straight line. Levels have Kumagai and Oba's correction (Phys. Rev. B 89, 195205), and count from that method's own band edges. The ions beyond the cell are added, as a second vibration that a point charge displaces, to the relaxation energies, Huang–Rhys factors, light, barriers and cross-sections. Cross-sections follow Alkauskas, Yan and Van de Walle (Phys. Rev. B 90, 075202), on each method's anharmonic curves. All take HSE06's electron–phonon coupling with the bands within 26 meV of the edge, uncorrected for the cell's charge, and a point charge's Sommerfeld factor at HSE06's harmonic mean mass. That analysis is by our own code. There is no spin–orbit coupling, dispersion term, vibrational entropy or narrowing of the gap by vibrations.", "lab_check": {"result": "This kind missed most of the marks that were set before it was compared with measurements. Only its levels passed. The figures are HSE06's, mostly for Si, Ge and GaN, and no gate oxide or silicon nitride was checked.", "levels": "Passed in HSE06 and DD-r²SCAN, and missed in the other two. 55 of 57 were found, and missed by 0.13 eV on average (10% of the gap), and by up to 0.67. DD-r²SCAN's missed by 0.13, HISS's by 0.18 and r²SCAN's by 0.28. Differences within a host missed by 0.14 eV, which is 90% of their mean size, though those over 0.2 eV had the right sign in 93% of pairs. The only three in oxides (Ga₂O₃ and ZnO) were all about 0.4 eV too shallow (34 to 71% of their depth). HSE06's gaps of GaN and AlN are 8% too narrow, and the other hybrids' 5 to 16% too wide. Oxides' gaps may be further off.", "relaxation_energies": "Missed. 20 were too large by 0.17 eV on average (53% of the measured mean), as an offset and not a factor, and the other hybrids' were larger still. In GaN about 0.07 eV of that comes from how the measured ones are defined. Changes within a host were good to 28%, and those over 0.1 eV had the right sign in 96% of pairs. Ten phonon energies were 37% too low, largely as they leave out the ions beyond the cell.", "light": "Missed. All 16 energies were too low, by 0.45 eV on average (17%; DD-r²SCAN's missed by 12% and HISS's by 11%) and by up to 1.3 in ZnO, though changes over 0.2 eV within a host all had the right sign. Ten widths in GaN were within 11% on average, but their order was unreliable.", "cross_sections": "Missed badly. 30 of 44 got a value. The 16 that release under three times their relaxation energy were off by a median factor of 10, and by up to 10⁵. The other 14 were off by a median factor of about 6,000, and by up to 10¹⁰ or more, nearly all too low, as were all 7 at attractive centres.", "barriers": "Missed. The cross-sections' own had a value for only 11, which missed by 0.02 eV on average, or as much as their size. Of the 16 classical barriers on the curves, 8 were under 0.1 eV, and the rest were 0.12 to 2.3 eV. So a high barrier or a small cross-section here doesn't show that the real capture is slow."}, "known_error": "A random sample, of 69 levels of 25 defects, was repeated in HSE06 in a cell about twice as large, at one k-point. In gaps over 2 eV the levels moved by 0.3% of the gap on average, the relaxation energies by 1.5% of their mean and the barriers by 5% of theirs. In narrower gaps those were 1.3%, 7% and 27%, the last mostly in a few cases. Cross-sections typically moved under twofold, but at worst by over 10⁵ (in Ge). By the later, fuller set of those repeats, about one in nine distances between the minima, and one in seven Huang–Rhys factors, moved by 10% or more. Searching 26 crossings in all coordinates changed their barriers by about 20% of their mean, and lowered 5 by over 0.1 eV. In a small cell, VASP's HSE06 repeated 172 sums of the two relaxation energies to 0.3% of their mean in the wider gaps, and to 0.5% in the narrower. In one more it ended in another electronic state, and was 55% higher. A barrier that rests on an extended curve is rough. Searching 61 defects again, with three times the random moves, found a lower state at 7 of their 183 stable charges (4%).", "definitions": "Q is the mass-weighted distance along the straight line from the higher charge's minimum (x = 0) to the lower's (x = 1). A charge's relaxation energy is its energy at the other's structure above its own minimum. Its phonon energy is from the cell's curvature along Q about that minimum, and its Huang–Rhys factor counts the phonons in its relaxation. A barrier on the curves is the least classical energy at which the two states meet, with the carrier at its band's edge. Tunnelling or a crossing off the line can make a real activation energy far lower, and a repulsive centre's field adds to it. Marcus's is (released − λ)²/4λ, for the mean relaxation energy λ, where the two are within twofold. A capture is inverted if it releases more than the final charge's relaxation energy. Light's energies are vertical ones, between the level and that band's edge. They're given where they lie in the gap and both charges keep the carrier on the defect, and don't show that it glows. A width is at half height, for a Gaussian. It takes one vibration along the line for all those in the cell, and so is narrower than they would give wherever soft and stiff ones both take part. A cross-section is for direct capture by many phonons alone, into one final structure, and is the coefficient over √(3kT/m), with the density-of-states mass. It leaves out capture through excited or hydrogen-like states, other vibrations, Auger capture and light, so a real one can be far larger. The carrier is taken to be in its band, though many oxides trap holes by themselves. A host's atom between the sites, with an empty site beside it, has sometimes just swung aside by about 1 Å, with its bonds whole. A small v is a vacancy.", "notes_with_values_in_HSE06_unless_they_name_another_method": ["Some of these results are doubtful; see the notes after them."], "band_gap_eV": {"HSE06": 3.21, "DD-r²SCAN": 3.69, "HISS": 4.06, "r²SCAN": 2.36}, "level_above_valence_band_eV": {"HSE06": 1.14, "DD-r²SCAN": 1.34, "HISS": 1.59, "r²SCAN": 0.52}, "distance_between_the_minima_u½Å": {"HSE06": 4.12, "DD-r²SCAN": 4.06, "HISS": 4.0, "r²SCAN": 4.08}, "longest_move_of_an_atom_Å": {"HSE06": 0.28, "DD-r²SCAN": 0.27, "HISS": 0.26, "r²SCAN": 0.28}, "part_of_each_relaxation_energy_from_ions_beyond_the_cell_eV": 0.14, "states": [{"charge": 2, "net_spin_μB": 0, "structure_in_HSE06": "One Be lies 0.50 Å from a 4-fold site of Ga, with 3 N at 1.70 Å. A 4-fold site of N is empty, 2.45 Å from the Be.", "relaxation_energy_eV": {"HSE06": 0.96, "DD-r²SCAN": 0.98, "HISS": 1.04, "r²SCAN": 0.86}, "phonon_energy_meV": {"HSE06": 20, "DD-r²SCAN": 20, "HISS": 21, "r²SCAN": 19}, "Huang_Rhys_factor": {"HSE06": 43.0, "DD-r²SCAN": 43.0, "HISS": 44.0, "r²SCAN": 39.0}}, {"charge": 1, "net_spin_μB": 1, "structure_in_HSE06": "One Be lies 0.47 Å from a 4-fold site of Ga, with 3 N at 1.70 to 1.71 Å. A 4-fold site of N is empty, 2.41 Å from the Be.", "relaxation_energy_eV": {"HSE06": 1.04, "DD-r²SCAN": 1.04, "HISS": 1.09, "r²SCAN": 0.97}, "phonon_energy_meV": {"HSE06": 22, "DD-r²SCAN": 22, "HISS": 23, "r²SCAN": 21}, "Huang_Rhys_factor": {"HSE06": 42.0, "DD-r²SCAN": 42.0, "HISS": 42.0, "r²SCAN": 41.0}}], "electron_capture": {"reaction": "Be_Ga–v_N(+2) + e⁻ → Be_Ga–v_N(+1)", "centre": "attractive", "energy_released_eV": {"HSE06": 2.07, "DD-r²SCAN": 2.35, "HISS": 2.47, "r²SCAN": 1.85}, "barrier_rests_on_an_extended_curve_in": "HSE06, DD-r²SCAN, HISS and r²SCAN", "Marcus's_barrier_eV": {"HSE06": 0.29, "DD-r²SCAN": 0.44, "HISS": 0.46, "r²SCAN": 0.24}, "emitted_light_eV": {"HSE06": 1.03, "DD-r²SCAN": 1.31, "HISS": 1.38, "r²SCAN": 0.87}, "its_width_at_0_K_eV": {"HSE06": 0.41, "DD-r²SCAN": 0.42, "HISS": 0.42, "r²SCAN": 0.4}, "absorbed_light_that_frees_the_carrier_eV": {"HSE06": 3.03, "DD-r²SCAN": 3.33, "HISS": 3.51}, "doubts_on_the_cross_section": "An attractive centre often captures much faster through its hydrogen-like states.", "direct_multiphonon_cross_section_at_300_K_cm²": {"HSE06": 9.1e-16, "DD-r²SCAN": 1.6e-17, "HISS": 5.9e-18, "r²SCAN": 6.3e-15}, "its_range_among_the_hybrids_in_decades": 2.2, "in_HSE06": {"coupling_eV_per_u½Å": 0.075, "coupling_taken_at": "Be_Ga–v_N(+1)", "Sommerfeld_factor_at_300_K": 15.0, "coefficient_at_300_K_cm³_per_s": 2.4e-08, "cross_section_cm²": {"150 K": 1.6e-16, "450 K": 3.5e-15}, "its_activation_energy_near_300_K_eV": 0.08}}, "hole_capture": {"reaction": "Be_Ga–v_N(+1) + h⁺ → Be_Ga–v_N(+2)", "centre": "repulsive", "energy_released_eV": {"HSE06": 1.14, "DD-r²SCAN": 1.34, "HISS": 1.59, "r²SCAN": 0.52}, "barrier_on_the_curves_eV": {"HSE06": 0.01, "DD-r²SCAN": 0.04, "HISS": 0.08, "r²SCAN": 0.04}, "Marcus's_barrier_eV": {"HSE06": 0.01, "DD-r²SCAN": 0.03, "HISS": 0.07, "r²SCAN": 0.04}, "emitted_light_eV": {"HSE06": 0.18, "DD-r²SCAN": 0.36, "HISS": 0.55}, "its_width_at_0_K_eV": {"HISS": 0.42}, "absorbed_light_that_frees_the_carrier_eV": {"HSE06": 2.18, "DD-r²SCAN": 2.38, "HISS": 2.68, "r²SCAN": 1.49}, "direct_multiphonon_cross_section_at_300_K_cm²": {"HSE06": 5e-18, "DD-r²SCAN": 2.1e-18, "HISS": 5.9e-19, "r²SCAN": 1.2e-18}, "its_range_among_the_hybrids_in_decades": 0.9, "in_HSE06": {"coupling_eV_per_u½Å": 0.0046, "coupling_taken_at": "Be_Ga–v_N(+2)", "Sommerfeld_factor_at_300_K": 0.0056, "coefficient_at_300_K_cm³_per_s": 5e-11, "cross_section_cm²": {"150 K": 1e-18, "450 K": 9.4e-18}, "its_activation_energy_near_300_K_eV": 0.05}}, "agreement_between_methods": {"the_level_lies": {"in the gap's lower half": "HSE06, DD-r²SCAN, HISS and r²SCAN"}, "the_lower_barrier_on_the_curves_is": {"the hole's": "HSE06, DD-r²SCAN, HISS and r²SCAN"}, "the_electron's_capture_is": {"inverted": "HSE06, DD-r²SCAN, HISS and r²SCAN"}, "the_hole's_capture_is": {"inverted": "HSE06, DD-r²SCAN and HISS", "not inverted": "r²SCAN"}, "range_of_λ_among_the_hybrids_as_percent_of_its_mean": 6}, "atoms_in_HSE06": {"orbital_that_takes_the_carrier": "By Löwdin's projections at x = 0.5 and one k-point, which can make like atoms differ, it has 21% on Ga2 (mostly p), 21% on Ga1 (mostly p) and 15% on Ga3 (mostly p), and 6% on the half of the atoms that is furthest from the defect.", "bonds_and_near_distances_that_change_most_Å_from_+2_to_+1": ["Ga2–Ga1 3.866 → 3.410", "Ga2–Ga3 3.916 → 3.462", "Ga3–Ga1 3.915 → 3.461", "Ga2–N9 1.858 → 1.901", "N7–Ga1 1.859 → 1.900", "Ga2–N5 1.868 → 1.909", "Ga1–N4 1.868 → 1.908", "N6–Ga2 1.866 → 1.903", "N8–Ga1 1.866 → 1.903"], "shortest_distances_between_a_vacancy's_neighbours_Å": ["Ga–Ga 3.87 → 3.41 (3.18 in the perfect crystal)", "Ga–Ga 3.91 → 3.46 (3.18 in the perfect crystal)", "Ga–Ga 3.92 → 3.46 (3.18 in the perfect crystal)", "Ga–Be 3.93 → 3.70 (3.18 in the perfect crystal)", "Ga–Be 3.93 → 3.70 (3.18 in the perfect crystal)", "Ga–Be 3.99 → 3.75 (3.18 in the perfect crystal)"], "columns": "atom | place at x = 0, in Å from the defect's middle | move to x = 1, in Å | moments at x = 0 and 1, in μB | Bader charges likewise", "nearest_atoms": ["Be1 | 1.00 0.58 0.40 | -0.03 -0.02 -0.01 | 0.00 0.03 | 1.71 1.71", "N1 | 0.62 2.05 -0.34 | 0.00 0.01 0.00 | 0.00 0.01 | -1.86 -1.86", "N2 | 2.08 -0.49 -0.34 | 0.01 0.00 0.00 | 0.00 0.01 | -1.86 -1.86", "N3 | 0.62 0.36 2.05 | 0.00 0.00 0.01 | 0.00 0.01 | -1.85 -1.86", "Ga1 | -2.93 0.54 0.37 | 0.20 -0.15 -0.09 | 0.00 0.19 | 1.59 1.39", "Ga2 | -0.99 -2.81 0.37 | -0.03 0.25 -0.09 | 0.00 0.19 | 1.59 1.39", "Ga3 | -1.00 -0.58 -2.85 | -0.02 -0.01 0.28 | 0.00 0.15 | 1.61 1.47", "N4 | -2.59 0.34 2.19 | 0.01 -0.01 -0.02 | 0.00 0.03 | -1.66 -1.67", "N5 | -1.00 -2.42 2.19 | 0.00 0.01 -0.02 | 0.00 0.03 | -1.66 -1.67", "N6 | -2.61 -3.33 -0.41 | -0.01 -0.01 0.00 | 0.00 0.04 | -1.66 -1.67", "N7 | -2.58 2.19 -0.41 | 0.01 -0.03 0.00 | 0.00 0.03 | -1.66 -1.67", "N8 | -4.19 -0.59 -0.41 | -0.01 0.00 0.00 | 0.00 0.04 | -1.66 -1.67", "N9 | 0.61 -3.34 -0.41 | -0.02 0.02 0.00 | 0.00 0.02 | -1.66 -1.67"]}, "curves_in_HSE06": {"columns": "x | Q in u½Å | the cell's energy in eV above its own minimum, of Be_Ga–v_N(+2) | of Be_Ga–v_N(+1). Brackets mark a point that the curve leaves out, as one charge's electrons are changing their state there or before it, and a dash one that wasn't obtained.", "points": ["-1.83 | -7.54 | 2.615 | –", "-1.34 | -5.53 | 1.401 | –", "-0.87 | -3.59 | 0.595 | (2.676)", "-0.41 | -1.71 | 0.136 | 1.694", "0.00 | 0.00 | 0.000 | 0.894", "0.25 | 1.03 | 0.051 | 0.517", "0.50 | 2.06 | 0.204 | 0.235", "0.75 | 3.09 | 0.461 | 0.060", "1.00 | 4.12 | 0.818 | 0.000", "1.38 | 5.70 | 1.542 | 0.147", "1.77 | 7.30 | (2.401) | 0.601", "2.18 | 8.97 | (2.993) | (1.317)", "3.25 | 13.40 | – | (4.361)"]}, "host_crystal": {"primitive_cell_Å": ["3.1839 0.0000 0.0000", "-1.5920 2.7574 0.0000", "0.0000 0.0000 5.1846"], "supercell_matrix": [[3, -1, 1], [-2, -3, 2], [1, -2, -2]], "nearest_image_Å": 12.6, "means_over_directions_in_r²SCAN": {"optical_permittivity": 5.43, "static_permittivity": 9.95, "mean_longitudinal_optical_phonon_meV": 91}, "masses_of_one_band_and_valley_in_HSE06": {"electron": {"density_of_states": 0.2, "harmonic_mean": 0.2}, "hole": {"density_of_states": 1.4, "harmonic_mean": 0.51}}}, "notes_on_the_results": {"notes_with_values_in_HSE06_unless_they_name_another_method": ["Be_Ga–v_N(+1) is never the lowest charge (a negative U), by at least 0.11 eV: +2 and 0 are equal at 1.02 eV from the valence band's edge."]}, "run_times": ["HSE06 relaxation and search for lower electronic states in our DFT code, 3 runs (155 atoms): 20 to 26 s each on one H100.", "HSE06 in our DFT code: both charges' relaxations, the points of both curves, and the searches for lower electronic states (155 atoms): 148 s on one H100.", "HSE06 relaxation of the perfect supercell, and band edges in the primitive cell, in our DFT code (156 atoms): 19 s on one H200.", "HSE06 electron–phonon couplings with the band edges in our DFT code (155 atoms): 119 s on one H100.", "DD-r²SCAN in our DFT code: both charges' relaxations, the points of both curves, and the searches for lower electronic states (155 atoms): 176 s on one H100.", "DD-r²SCAN relaxation of the perfect supercell, and band edges in the primitive cell, in our DFT code (156 atoms): 17 s on one H200.", "HISS in our DFT code: both charges' relaxations, the points of both curves, and the searches for lower electronic states (155 atoms): 193 s on one H100.", "HISS relaxation of the perfect supercell, and band edges in the primitive cell, in our DFT code (156 atoms): 28 s on one H200.", "r²SCAN in our DFT code: both charges' relaxations, the points of both curves, and the searches for lower electronic states (155 atoms): 789 s on 32 vCPUs (AMD EPYC 9755).", "r²SCAN relaxation of the perfect supercell, and band edges in the primitive cell, in our DFT code (156 atoms): 12 s on one H200."]}